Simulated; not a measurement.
{"formula": "NaCa2ReN4", "space_group": "Pmn2_1", "property": "refractive index and optical absorption", "method": {"name": "r²SCAN by independent particles, moved to HSE06's gap, without excitons, local fields, phonons or spin–orbit coupling", "program": "dft", "known_error": "In our tests on 54 crystals with direct gaps over 1.2 eV, it missed the refractive index measured below the gap by 3% on average, while Abbe numbers were about a quarter too high, and absorption near the edge was often only half the measured."}, "notes": ["If p, d or f levels of Re form a band edge, spin–orbit coupling mixes them, which can brighten a weak or forbidden transition, though not one that parity forbids.", "The onsets share the error of HSE06's gap. In our tests on 150 semiconductors to which it gave 1 to 4 eV, HSE06 missed the measured gap by 0.3 eV on average, and was up to about 1 eV too narrow in ionic ones.", "Coordinates of k are in the reciprocal axes of the conventional cell.", "The remaining notes are on the crystal's structure and ground state.", "The gap in r²SCAN is typically 20 to 30% too narrow, by our tests."], "caution": "Some of these results are doubtful; see the notes after them.", "values": {"refractive_index_at_long_wavelengths": 2.2, "electronic_permittivity": 4.84, "refractive_index_at_589_nm": 2.3, "refractive_index_at_589_nm_by_polarisation": {"along a": 2.32, "along b": 2.32, "along c": 2.26}, "birefringence_at_long_wavelengths": 0.049, "birefringence_at_589_nm": 0.06, "abbe_number": 15, "onset_of_direct_absorption_at_1_per_μm_eV": 3.94, "onset_above_band_gap_eV": 0.09, "onset_of_direct_absorption_at_10_per_μm_eV": 3.99, "direct_absorption_at_589_nm_per_μm": 0, "efficiency_of_an_ideal_solar_cell_0.5_μm_thick_by_direct_absorption_percent": 0.1}, "structure": {"cell": {"a": 7.893, "b": 6.257, "c": 5.289}, "sites": [["Na", "2a", 0, 0.1695, 0], ["Ca", "4b", 0.2433, 0.3109, 0.4998], ["Re", "2a", 0, 0.8206, 0.4574], ["N", "2a", 0, 0.1015, 0.5473], ["N", "2a", 0, 0.8157, 0.1192], ["N", "4b", 0.1964, 0.6842, 0.5486]], "relaxed_in": "r²SCAN", "starting_structure": "a calculated one from the Alexandria database"}, "ground_state": {"method": "r²SCAN", "program": "dft", "energy_above_hull_meV_per_atom": 0, "magnetic_order": "none"}, "notes_on_the_results": {"notes": ["Every transition is moved up by 0.75 eV, which makes the least direct gap 3.94 eV, as in HSE06. The band gap in HSE06 is 3.85 eV, and without phonons nothing is absorbed between the two.", "The transition across r²SCAN's least direct gap, at the zone-boundary point k = (0.5, 0.5, 0.5), is weak: its Kane energy 2|p|²/m is 0.38 eV, as a mean over polarisations (0.04 along a, 0.61 along b and 0.49 along c). Several states lie at each end, and the Kane energy is summed over those at one end. The first transition at that point whose mean Kane energy is 1 eV or more lies 0.18 eV higher. But absorption is strong just above that gap, so the transition across the least direct gap doesn't describe the edge.", "Up to 11 eV, the mean ε₂, smoothed by 0.1 eV, has peaks of 6.7 at 4.6 eV, 5.9 at 5.6 eV and 7.7 at 8.1 eV.", "Spin–orbit coupling, which is left out, narrows the least direct gap by 0.07 eV, and may move the onsets by as much."]}, "run_times": {"this_property": ["HSE06 single point with band energies (16 atoms, 24 k-points, bands at 6 k-points): 37 s on 16 vCPUs (Intel Xeon).", "r²SCAN single point with independent-particle optics (16 atoms, 72 k-points, 36-point k-mesh for the optics, 148 bands, k·p interpolation between the k-points): 59 s on 4 vCPUs (AMD EPYC).", "r²SCAN single point with independent-particle optics (16 atoms, 72 k-points, 1 k-point for the optics, 57 empty bands): 25 s on 4 vCPUs (AMD EPYC).", "Together these used 15 vCPU-minutes."]}}